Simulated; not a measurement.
{"formula": "Na2ReO3", "space_group": "P6_3/mcm", "property": "refractive index and optical absorption", "method": {"name": "r²SCAN by independent particles, moved to HSE06's gap, without excitons, local fields, phonons or spin–orbit coupling", "program": "dft", "known_error": "In our tests on 54 crystals with direct gaps over 1.2 eV, it missed the refractive index measured below the gap by 3% on average, while Abbe numbers were about a quarter too high, and absorption near the edge was often only half the measured."}, "notes": ["If p, d or f levels of Re form a band edge, spin–orbit coupling mixes them, which can brighten a weak or forbidden transition, though not one that parity forbids, and can shrink the spread between polarisations.", "The onsets share the error of HSE06's gap. In our tests on 25 oxides of early transition metals to which it gave 2 to 4 eV, HSE06 missed the measured gap, mostly an edge of absorption, by 0.4 eV on average, and was usually too wide.", "The remaining notes are on the crystal's structure and ground state.", "The gap in r²SCAN is typically 20 to 30% too narrow, by our tests."], "caution": "Some of these results are doubtful; see the notes after them.", "structure": {"cell": {"a": 5.551, "c": 12.112}, "sites": [["Na", "4c", "1/3", "2/3", 0.25], ["Na", "4d", "1/3", "2/3", 0], ["Re", "4e", 0, 0, 0.1552], ["O", "12k", 0.3195, 0, 0.1235]], "relaxed_in": "r²SCAN", "starting_structure": "a calculated one from the Materials Project"}, "values": {"refractive_index_at_long_wavelengths": 2.13, "electronic_permittivity": 4.58, "refractive_index_at_589_nm": 2.26, "refractive_index_at_589_nm_by_polarisation": {"across c": 2.04, "along c": 2.69}, "birefringence_at_long_wavelengths": 0.444, "birefringence_at_589_nm": 0.656, "abbe_number": 10, "onset_of_direct_absorption_at_1_per_μm_eV": 3.36, "onset_above_band_gap_eV": 0.41, "onset_of_direct_absorption_at_10_per_μm_eV": 3.42, "direct_absorption_at_589_nm_per_μm": 0, "efficiency_of_an_ideal_solar_cell_0.5_μm_thick_by_direct_absorption_percent": 1.9}, "ground_state": {"method": "r²SCAN", "program": "dft", "energy_above_hull_meV_per_atom": 0, "magnetic_order": "none"}, "notes_on_the_results": {"notes": ["Every transition is moved up by 0.66 eV, which makes the least direct gap 2.96 eV, as in HSE06. That is also its band gap, to within 0.02 eV.", "The transition across r²SCAN's least direct gap, at M, is forbidden or nearly so: its Kane energy 2|p|²/m is under 0.01 eV. The first transition at that point whose mean Kane energy is 1 eV or more lies 0.66 eV higher.", "Direct absorption that is under 1 per μm, but can still matter in a thick piece, begins at the least direct gap of 2.96 eV.", "Some polarisation reaches 1 per μm at 3.34 eV, and at 3.52 eV all of them do, a spread of 0.18 eV. By axis, it is first reached at 3.52 eV across c and 3.34 eV along c.", "Up to 10 eV, the mean ε₂, smoothed by 0.1 eV, has 5 peaks, of which the lowest in energy and the most prominent are 12 at 3.7 eV, 5.5 at 5.6 eV, 9.6 at 6.7 eV and 5.6 at 9.4 eV.", "The mean indices, the absorption, its onsets and the efficiency are from n and k averaged over the three principal polarisations, whose permittivities are the eigenvalues of the complex tensor. The electronic permittivity is the mean of those eigenvalues in the static limit, and so needn't be the mean index squared.", "Sunlight (AM1.5G) offers 2.2 mA/cm² above the band gap of 2.95 eV, of which a film 500 nm thick on a mirror, with no reflection at its front, absorbs 0.8. With only the radiative loss of a perfect absorber with that gap, a film's efficiency would be 1.9%.", "At photon energies where a polarisation has a negative ε₁ and an ε₂ under 0.05, it reflects light and hardly absorbs it, so its k counts as zero in the absorption, the onsets and the efficiency.", "Spin–orbit coupling, which is left out, narrows the least direct gap by 0.06 eV, and may move the onsets by as much."]}, "run_times": {"this_property": ["HSE06 single point with band energies (24 atoms, 32 k-points, bands at 2 k-points): 35 s on 16 vCPUs (Intel Xeon).", "r²SCAN single point with independent-particle optics (24 atoms, 75 k-points, 193 bands, k·p interpolation between the k-points): 70 s on 4 vCPUs (Intel Xeon).", "r²SCAN single point with independent-particle optics (24 atoms, 75 k-points, 1 k-point for the optics, 54 empty bands): 19 s on 4 vCPUs (Intel Xeon).", "Together these used 15 vCPU-minutes."]}}